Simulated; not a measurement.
{"step": "Ru(tmm)(CO)3* → Ru(tmm)(CO)2* + CO*", "covered_by": "H*, 20 in the cell, or 11.8 a nm²", "abbreviations": {"tmm": "trimethylenemethane, C4H6"}, "face": "Ru(10-15)", "about": "Part of a network of reactions for the thermal atomic layer deposition of Ru on itself. The slab was cut from the crystal at rev-vdW-DF2's lattice (a = 2.711, c = 4.276 Å), and is 7.2 Å thick, with its lowest 50% of atoms held. It has narrow (0001) terraces, between steps of both close-packed sorts. In rev-vdW-DF2's tests of this slab with Cl, CO and an adatom, a finer k-mesh than the energies' moved an energy of adsorption by up to 0.01 eV (0.6%), a wider cell (where the site was the same) by 0.01 eV (0.6%), and more held layers by 0.13 eV (7.0%), where the percentages are of those energies' mean size.", "method": "Plane-wave PAW DFT in our DFT code. rev-vdW-DF2 made the structures and vibrations, from starts that learned potentials proposed, and r²SCAN+rVV10, optB88-vdW and RPBE are single points on those structures. optB88-vdW is close kin to rev-vdW-DF2, so their agreement shows little. RPBE has no dispersion, so it binds large fragments too weakly, to the slab and to each other. A star marks what is adsorbed. Energies are electronic, with no zero-point energy unless they say so. PET-MAD ran with D3 dispersion. The slab is Ru100, with its lowest 50 atoms held, in a cell of 1.69 nm² by 25 Å, with a dipole correction. Its k-mesh is 2×2 shifted for structures and 2×2 shifted for energies, which are extrapolated from a Gaussian smearing of 0.2 eV. Each energy had a search for lower electronic states. rev-vdW-DF2's also tested for a magnet, and the other methods have spin only where it found one. In a bond or a structure the slab's atoms are marked (s) and the layer's (l), and z is from the slab's highest atom under the layer alone. Atoms count as bonded within 1.22 times the sum of their covalent radii plus 0.1 Å, and hollows of different stacking aren't told apart. Wavenumbers are with the slab held still, so by the reduced mass the stretch of a bond to one of its atoms is too low, by up to about half where that atom is much the lighter. The layer is held still too, so the stretch of a heavy atom's bond to one of its light atoms can be several times too low. The layer's copies are spectators, and whatever the equation names is added to them. Every structure has that same count, which stay whole on the slab but are arranged anew, and its energy is taken against the layer alone, as its own search arranged it, which needn't be the lowest way. What is added can squeeze the spectators into the rest of a small cell, which can cost more than on a wide face at this coverage. Only a metal atom that is added, bare or in a complex, may bond to spectators, and not if one of its ligands is their like. Any other bond to one counts as another species, and so as another step. Whether such a layer would form, or last at a process's temperature, isn't tested here. Each reactant and product is at its lowest found, in a cell of its own with the whole layer. But Ru(tmm)(CO)3* was sought by landing the free molecule, so a lower form may lie behind a barrier. A path may pass through such a form, and the values still count from the given one.", "the_layer_alone_in_rev-vdW-DF2": {"copies_by_their_bonds": {"H to 3 Ru": 10, "H to 2 Ru": 10}}, "search": "The learned potential PET-MAD began 18 scans and 40 guesses with the bonds half made, tried tops in 80 further arrangements of the spectators, and refined the lowest. DFT tried 3 of its lowest paths, and a lower one may exist. Moves between sites, of the spectators too, are taken to be faster than the step.", "known_errors": ["Against 15 barriers of small molecules on Ru, Rh, Ir and NiAl, derived from measurements (three are those of functionals that match molecular beams, one of them RPBE), the mean absolute error was 0.41 eV (46% of the mean size) in rev-vdW-DF2, 0.50 (55%) in r²SCAN+rVV10, 0.35 (39%) in optB88-vdW and 0.16 (18%) in RPBE. On average rev-vdW-DF2 put the 7 from the gas 0.56 eV (77%) too low, the 5 splittings on the surface 0.29 eV (31%) too low and the 3 recombinations 0.28 eV (22%) too high. In rev-vdW-DF2, 29 differences between them of over 0.2 eV (0.87 on average) were 58% off, and 86% had the right sign. So rev-vdW-DF2 missed our pass mark (0.2 eV and 25%, with differences under 50% off and 85% right in sign). RPBE met it. Trends between faces are barely tested. No measured case had a halogen, a precursor or a large ligand, or was on Mo or a silicide.", "In all 26 whole reactions that were checked against tabulated enthalpies (of metal halides, carbonyls and RuO₄), all four methods put the way from the gaseous precursor to the film too far uphill, by a mean 1.6 to 1.9 eV a molecule (47% to 57% of the mean size). Their spread doesn't show this error, and how it's shared among the steps is unknown.", "That check is of clean faces. Among spectators only two values were checked, water's binding among O on Ru and CO's barrier to burning among O on Rh (with 0.44 of a layer, against the measured 0.5), and the mean absolute error was 0.18 eV (20% of the mean size) in rev-vdW-DF2, 0.33 (37%) in r²SCAN+rVV10, 0.18 (21%) in optB88-vdW and 0.27 (30%) in RPBE. These are too few for a pass.", "A lower arrangement may exist. A fragment that is no step's reactant has seldom had such a start.", "Of 161 random states and tops on covered faces, a search twice as long from another seed found one lower by over 0.1 eV for 29 (18%), by 1.12 eV at most, and only a higher one for 25. It found one for 1 of the 2 that had none.", "In 14 random cases with no spin in the narrower cells, VASP's r²SCAN+rVV10 gave the saddles' heights over their two ends within 0.008 eV of this program's on average (1.0% of their mean size), and 0.04 eV at worst."], "outcome": "The top is a saddle that was converged on DFT's forces, with a negative curvature along its mode. DFT relaxations from its two sides gave the structures before and after it. Those could stop at 0.05 eV/Å, so either may be a shelf and no true minimum.", "top_above_the_reactants_eV": {"covered": {"rev-vdW-DF2": 0.03, "r²SCAN+rVV10": 0.02, "optB88-vdW": -0.01, "RPBE": -0.02, "range": "0.05 eV, of values near zero (0.04 eV without RPBE)"}, "clean": {"rev-vdW-DF2": 0.14, "r²SCAN+rVV10": 0.13, "optB88-vdW": 0.16, "RPBE": 0.27}}, "top_above_the_free_molecule_eV": {"covered": {"rev-vdW-DF2": -3.45, "r²SCAN+rVV10": -4.11, "optB88-vdW": -3.1, "RPBE": -0.39, "range": "3.72 eV, 135% of their mean size (1.01 eV without RPBE)", "signs": "agree"}, "clean": {"rev-vdW-DF2": -4.63, "r²SCAN+rVV10": -5.29, "optB88-vdW": -4.43, "RPBE": -1.97}}, "rise_of_the_top_from_the_clean_face_eV": {"rev-vdW-DF2": 1.18, "r²SCAN+rVV10": 1.19, "optB88-vdW": 1.32, "RPBE": 1.57, "range": "0.39 eV, 30% of their mean size (0.14 eV without RPBE)", "signs": "agree"}, "entrance": "PET-MAD pressed the molecule through the layer onto the slab and lifted it off in several ways, and DFT relaxed only the highest point of the lowest one or two, with the height of its centre held and springs that keep its bonds from stretching far, which can raise it. A point whose layer then moved by over 0.8 Å is passed over, so the easiest way in may be lower. It lay 3.9 Å from the slab, and at -0.35 eV against the free molecule in rev-vdW-DF2. So no clear barrier over the gas was seen, but the potential may hide one further in.", "rates": {"about": "By transition-state theory, at kT/h over the highest in free energy of the top and the two sides, with no tunnelling, diffusion or count of equivalent paths. Where two fragments meet, a constant is per site, and is to be multiplied by both coverages. The adsorbate's atoms vibrate harmonically on a rigid slab, with imaginary modes and those under 50 cm⁻¹ raised to that, which understates the entropy of what is loosely bound. They leave out the layer's own vibrations and the entropy of its arrangements. The products apart have no energy here, so no rise to them is counted.", "°C": [200, 300, 400], "forward": {"rev-vdW-DF2_zero_point_change_to_the_top_eV": -0.01, "rev-vdW-DF2_prefactor_over_the_top_at_300_°C_per_s": "4.9e+12", "log10_rate_constant_per_s": {"rev-vdW-DF2": [12.5, 12.5, 12.6], "r²SCAN+rVV10": [12.5, 12.6, 12.6], "optB88-vdW": [12.9, 12.9, 12.9], "RPBE": [13.0, 13.0, 12.9], "range": [0.5, 0.5, 0.3], "range_without_RPBE": [0.4, 0.4, 0.3]}}, "from_the_gas": {"about": "Of an ideal gas that is trapped at every collision, and then either leaves or takes this step, on 15 sites a nm². It assumes a free way to where the path begins, which may be a ready hole in the layer, so the real chance may be orders of magnitude lower.", "collisions_per_site_and_s_at_10_Pa": [5200.0, 4700.0, 4400.0], "log10_chance_per_collision_if_the_way_in_is_free": {"rev-vdW-DF2": [0.0, 0.0, 0.0], "r²SCAN+rVV10": [0.0, 0.0, 0.0], "optB88-vdW": [0.0, 0.0, 0.0], "RPBE": [-2.4, -3.1, -3.6], "range": [2.4, 3.1, 3.6], "range_without_RPBE": [0.0, 0.0, 0.0]}}}, "in_rev-vdW-DF2": {"apart": {"Ru(tmm)(CO)3*": "Ru to 5 Ru; C to 1 Ru (×2); C to 2 Ru; O to 1 Ru; C to 4 Ru"}, "along_the_path": {"before": {"eV_against_the_top_on_the_structures_mesh": -0.02, "parting_Ru1–O17_Å": 2.35, "bonded": "Ru to 5 Ru; C to 1 Ru (×2); C to 2 Ru; O to 1 Ru; C to 4 Ru"}, "top": {"eV_against_the_top_on_the_structures_mesh": 0.0, "parting_Ru1–O17_Å": 2.49, "bonded": "Ru to 5 Ru; C to 1 Ru (×2); C to 2 Ru; O to 1 Ru; C to 3 Ru"}, "after": {"eV_against_the_top_on_the_structures_mesh": -0.17, "parting_Ru1–O17_Å": 3.59, "bonded": "Ru to 5 Ru; C to 1 Ru (×2); C to 2 Ru (×2); O to 1 Ru"}}, "at_the_top": {"bonds_to_the_slab_Å": {"Ru1–Ru(s)": [2.68, 2.74, 2.8, 2.81, 2.97], "C6–Ru(s)": [2.16], "C9–Ru(s)": [2.17], "C12–Ru(s)": [2.08, 2.46], "O13–Ru(s)": [2.23], "C16–Ru(s)": [2.0, 2.16, 2.49]}, "own_bonds_Å": {"Ru1–C2": 2.18, "C2–C5": 1.45, "C5–C6": 1.45, "C5–C9": 1.45, "Ru1–C12": 1.92, "C12–O13": 1.24, "Ru1–C14": 1.92, "C14–O15": 1.15, "C16–O17": 1.23}, "bader_charge_e": -1.03, "bader_charges_e": {"Ru1": 0.54, "C2": -0.13, "C5": -0.05, "C6": -0.16, "C9": -0.14, "C12": 0.54, "O13": -1.09, "C14": 0.96, "O15": -1.1, "C16": 0.51, "O17": -1.11}, "work_function_eV": {"the_layer_alone": 5.53, "with_it": 5.17}, "wavenumbers_cm-1": "82i 60 90 101 116 130 132 148 161 176 186 244 281 293 343 350 386 393 398 412 423 438 442 462 469 566 614 694 738 761 853 918 943 993 1007 1020 1035 1302 1305 1418 1428 1440 1477 1489 1980 2976 2984 3000 3058 3072 3075", "to_the_nearest_spectators_Å": ["C9–H(l) 2.42", "O13–H(l) 2.54", "O15–H(l) 2.74"], "structure_Å": "Ru1 0.00 0.00 0.85; C2 0.90 0.60 2.75; H3 0.22 1.30 3.24; H4 1.08 -0.31 3.33; C5 2.09 1.19 2.16; C6 3.24 0.37 1.88; H7 3.26 -0.61 2.37; H8 4.21 0.88 1.91; C9 2.16 2.62 1.93; H10 1.51 3.24 2.55; H11 3.18 3.03 1.88; C12 -1.25 1.43 0.53; O13 -2.20 1.97 1.10; C14 -1.24 -0.83 2.06; O15 -1.86 -1.23 2.94; C16 1.93 -2.20 0.33; O17 1.19 -2.14 1.32; Ru(s) -0.69 1.43 -1.47; Ru(s) 0.62 -0.95 -1.58; Ru(s) -2.01 -0.86 -0.80; Ru(s) 1.33 2.49 -0.07; Ru(s) 2.60 0.15 -0.17; Ru(s) -3.31 1.62 -0.80; Ru(s) 1.87 -3.31 -1.52; Ru(s) 3.87 -2.23 -0.14; H(l) 0.19 3.52 0.86; H(l) -1.58 4.22 0.10; H(l) -3.89 -1.81 1.18"}}, "notes": ["On the clean face, the saddle's mode hardly changes the reacting Ru–O distance, so it's mainly another motion, such as a turn, a slide or an approach to the slab."], "doubts": ["Some of these results are doubtful; see the notes after them."], "notes_on_the_results": {"doubts": ["Ru(tmm)(CO)3* has a ligand that touches its Ru only by another atom than the usual C, which is 2.76 Å away.", "On PET-MAD 10 of 64 starts of Ru(tmm)(CO)3* on the clean face broke up, so it may split as it lands. Its state is only the lowest that stayed whole."]}, "run_times": ["a search for a fragment's layers with the learned potential PET-MAD (140 atoms): 1,670 s on 16 vCPUs (AMD EPYC).", "anneals by molecular dynamics, and relaxations with a learned potential, and not DFT (120 atoms): 63 s on one shared H100.", "relaxations with a learned potential, and not DFT (120 atoms): 1 s on one shared H100.", "rev-vdW-DF2 relaxation of a slab in our DFT code, 4 runs (120 atoms): 158 to 213 s each on 16 vCPUs (AMD EPYC).", "rev-vdW-DF2 single point on a slab in our DFT code, with a search for lower electronic states, 4 runs (120 to 137 atoms): 68 to 840 s each on 16 vCPUs (AMD EPYC).", "a search for a fragment's poses with the learned potential PET-MAD (117 atoms): 899 s on 16 vCPUs (AMD EPYC).", "a search for a step's saddles with the learned potential PET-MAD, 2 runs (117 to 137 atoms): 1,030 to 1,683 s each on 16 vCPUs (AMD EPYC, Intel Xeon).", "a search for a fragment's poses among spectators with the learned potential PET-MAD (137 atoms): 1,499 s on 16 vCPUs (Intel Xeon).", "rev-vdW-DF2 search for a saddle and its ends in our DFT code, with the learned potential PET-MAD choosing the steps (137 atoms): 4,617 s on 16 vCPUs (Intel Xeon).", "r²SCAN+rVV10 single point on a slab in our DFT code, with a search for lower electronic states, 2 runs (120 to 137 atoms): 395 to 571 s each on 16 vCPUs (AMD EPYC, Intel Xeon).", "optB88-vdW single point on a slab in our DFT code, with a search for lower electronic states, 2 runs (120 to 137 atoms): 85 to 88 s each on 16 vCPUs (AMD EPYC).", "RPBE single point on a slab in our DFT code, with a search for lower electronic states, 2 runs (120 to 137 atoms): 63 to 85 s each on 16 vCPUs (AMD EPYC, Intel Xeon).", "rev-vdW-DF2 force constants of an adsorbate by finite differences in our DFT code, 3 runs (137 atoms): 1,343 to 1,987 s each on 16 vCPUs (AMD EPYC, Intel Xeon)."]}